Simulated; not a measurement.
{"fragment": "W(CO)3", "formula": "WC3O3", "face": "W(110)", "about": "Part of a network of reactions for the thermal atomic layer deposition of W on itself. The slab was cut from the crystal at rev-vdW-DF2's lattice (a = 3.172 Å), and is 6.7 Å thick, with its lowest 50% of atoms held. In rev-vdW-DF2's tests of this slab with Cl, CO and an adatom, a finer k-mesh than the energies' moved an energy of adsorption by up to 0.04 eV (2.1%), a wider cell (where the site was the same) by 0.010 eV (0.5%), and more held layers by 0.02 eV (0.8%), where the percentages are of those energies' mean size.", "method": "Plane-wave PAW DFT. rev-vdW-DF2 made the structures and vibrations, from starts that learned potentials proposed, and r²SCAN+rVV10, optB88-vdW and RPBE are single points on those structures. optB88-vdW is close kin to rev-vdW-DF2, so their agreement shows little, and RPBE has no dispersion, so it binds large fragments too weakly. A star marks what is adsorbed. Each fragment is alone in its cell on a clean face, where a film that grows is crowded and rough. Energies are electronic, with no zero-point energy unless they say so. The slab is W64, with its lowest 32 atoms held, in a cell of 1.14 nm² by 25 Å, with a dipole correction. Its k-mesh is 3×3 for structures and 3×3 for energies, which are extrapolated from a Gaussian smearing of 0.2 eV. Each energy had a search for lower electronic states. rev-vdW-DF2's also tested for a magnet, and the other methods have spin only where it found one. Free molecules and solids were relaxed in rev-vdW-DF2 too, in cells and meshes of their own, and each method has one cutoff for them and the slab. Atoms count as bonded within 1.22 times the sum of their covalent radii plus 0.1 Å, and hollows of different stacking aren't told apart. Wavenumbers are with the slab held still, so by the reduced mass the stretch of a bond to one of its atoms is too low, by up to about half where that atom is much the lighter.", "search": "The learned potential PET-MAD relaxed 112 starts, which were made by docking it at random sites. It then tried 96 changes to the lowest. Another learned potential relaxed 144 more starts. DFT relaxed 6 of the proposed structures. Its state came from none of those searches' starts, but from a second search or a saddle's descent.", "known_errors": ["Against 9 binding energies of H, O and small molecules on Ru, Rh and Ir, derived from measurements, the mean absolute error was 0.33 eV (29% of the mean size) in rev-vdW-DF2, 0.49 (43%) in r²SCAN+rVV10, 0.33 (29%) in optB88-vdW and 0.29 (25%) in RPBE. In rev-vdW-DF2, all of them were too strong. RPBE's error is mostly that of NH₃ and two alkanes, which it binds too weakly or not at all. In rev-vdW-DF2, 7 differences between them of over 0.2 eV (0.61 on average) were 25% off, and 100% had the right sign. So rev-vdW-DF2 missed our pass mark (0.2 eV and 25%, with differences under 50% off and 85% right in sign). Trends between faces are barely tested. No measured case had a halogen, a precursor or a large ligand, or was on Mo or a compound.", "In all 26 whole reactions that were checked against tabulated enthalpies (of metal halides, carbonyls and RuO₄), all four methods put the way from the gaseous precursor to the film too far uphill, by a mean 1.6 to 1.9 eV a molecule (47% to 57% of the mean size). Their spread doesn't show this error, and how it's shared among the steps is unknown.", "A random 75 early fragments were searched again, about three times as hard and from another seed. In rev-vdW-DF2 that found a state over 0.1 eV lower (3% of a mean formation energy) in 6 of them, by at most 0.8 eV. The larger ones among them had had about 50 to 65 starts on PET-MAD, where later ones have 112."], "first_starts_that_became_something_else_on_PET-MAD": {"W(CO)2* + CO*": 4, "WC(CO)2* + O*": 2}, "formation_energy_eV": {"reaction": "W(solid) + 3 CH4(g) + 3 H2O(g) → W(CO)3* + 9 H2(g)", "rev-vdW-DF2": 2.56, "r²SCAN+rVV10": 2.93, "optB88-vdW": 2.49, "RPBE": 4.23, "range": "1.74 eV, 57% of their mean size (0.44 eV without RPBE)", "signs": "agree"}, "in_rev-vdW-DF2": {"bonded": "W to 4 W; C to 3 W (×3); O to 1 W (×2)", "bonds_to_the_slab_Å": {"W1–W(s)": [2.58, 2.59, 2.93, 3.05], "C2–W(s)": [2.03, 2.36, 2.66], "C4–W(s)": [2.13, 2.28, 2.3], "O5–W(s)": [2.05], "C6–W(s)": [2.17, 2.28, 2.38], "O7–W(s)": [2.02]}, "own_bonds_Å": {"W1–C2": 2.48, "W1–O3": 2.11, "C2–O3": 1.28, "W1–C4": 2.08, "C4–O5": 1.35, "W1–C6": 2.1, "C6–O7": 1.37}, "bader_charge_e": -2.75, "bader_charges_e": {"W1": 1.01, "C2": 0.05, "O3": -1.12, "C4": -0.28, "O5": -1.03, "C6": -0.36, "O7": -1.02}, "work_function_eV": {"clean": 5.02, "with_it": 5.1}, "d_band_centre_of_the_bonded_atoms_when_clean_eV": 0.0, "largest_move_of_a_slab_atom_Å": 0.22, "wavenumbers_cm-1": "92 112 145 162 174 180 237 318 342 350 372 394 398 414 446 465 501 519 1030 1079 1287", "poses_and_their_eV_above_it_on_the_structures_mesh": [["W to 4 W; C to 3 W (×3); O to 1 W (×2)", 0.0], ["W to 4 W; C to 3 W (×3); O to 1 W (×2); O to 2 W", 0.62], ["W to 4 W; C to 3 W (×3); O to 1 W (×3)", 0.63], ["W to 4 W; C to 3 W (×3); O to 2 W (×2); O to 1 W", 0.7], ["W to 4 W; C to 3 W (×2); O to 2 W; O to 1 W", 0.96], ["W to 4 W; C to 3 W (×2); O to 1 W (×2)", 1.0]], "structure_Å": "W1 0.00 0.00 1.98; C2 -2.34 -0.79 1.68; O3 -1.86 -0.51 2.84; C4 -0.46 1.97 1.52; O5 -0.20 3.16 2.10; C6 2.06 0.11 1.61; O7 3.20 0.66 2.11; W(s) -0.82 -1.42 0.00; W(s) -1.82 1.24 0.04; W(s) 1.91 -1.44 0.09; W(s) 1.00 1.22 -0.07; W(s) -3.54 -1.36 0.15; W(s) 0.05 3.76 0.16; W(s) 3.69 1.16 0.22"}, "run_times": ["a search for a fragment's poses with the learned potential PET-MAD (71 atoms): 532 s on 16 vCPUs (AMD EPYC).", "relaxations with a learned potential, and not DFT (71 atoms): 26 s on one shared H100.", "rev-vdW-DF2 relaxation of a slab, 7 runs (64 to 71 atoms): 78 to 558 s each on 16 vCPUs (AMD EPYC, Intel Xeon).", "rev-vdW-DF2 single point on a slab, with a search for lower electronic states, 3 runs (64 to 71 atoms): 122 to 1,194 s each on 16 vCPUs (AMD EPYC, Intel Xeon).", "r²SCAN+rVV10 single point on a slab, with a search for lower electronic states, 2 runs (64 to 71 atoms): 151 to 217 s each on 16 vCPUs (AMD EPYC, Intel Xeon).", "optB88-vdW single point on a slab, with a search for lower electronic states, 2 runs (64 to 71 atoms): 45 to 94 s each on 16 vCPUs (AMD EPYC, Intel Xeon).", "RPBE single point on a slab, with a search for lower electronic states, 2 runs (64 to 71 atoms): 29 to 65 s each on 16 vCPUs (AMD EPYC).", "rev-vdW-DF2 force constants of an adsorbate by finite differences in the DFT code, 2 runs (71 atoms): 693 to 831 s each on 16 vCPUs (AMD EPYC, Intel Xeon)."]}